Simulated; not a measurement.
{"formula": "C13H18N2O", "space_group": "P2_1", "property": "band gap", "method": {"name": "HSE06, without phonons or spin–orbit coupling, but for the values that name the coupling", "program": "dft", "known_error": "In our tests on crystals of molecules or rare-gas atoms, HSE06's gap was 2 to 4.6 eV narrower than our G₀W₀'s and 3.8 narrower than one measured band gap, though 0.3 above one edge of absorption."}, "notes": ["Coordinates of k are in the reciprocal axes of the conventional cell."], "structure": {"cell": {"a": 6.697, "b": 7.849, "c": 11.344, "beta": 103.83}, "sites": [["C", "2a", 0.0223, 0.0052, 0.1944], ["C", "2a", 0.0539, 0.7152, 0.6591], ["C", "2a", 0.1291, 0.5, 0.0313], ["C", "2a", 0.132, 0.4399, 0.916], ["C", "2a", 0.154, 0.2645, 0.4237], ["C", "2a", 0.2006, 0.8729, 0.2288], ["C", "2a", 0.214, 0.1676, 0.5449], ["C", "2a", 0.2672, 0.437, 0.1338], ["C", "2a", 0.2745, 0.314, 0.9056], ["C", "2a", 0.3578, 0.9344, 0.3384], ["C", "2a", 0.3731, 0.0279, 0.5458], ["C", "2a", 0.4089, 0.3122, 0.1226], ["C", "2a", 0.4119, 0.2505, 0.008], ["H", "2a", 0.0183, 0.5972, 0.0402], ["H", "2a", 0.0891, 0.1232, 0.1691], ["H", "2a", 0.0897, 0.8066, 0.7353], ["H", "2a", 0.0762, 0.1106, 0.5651], ["H", "2a", 0.1471, 0.4008, 0.443], ["H", "2a", 0.1337, 0.7518, 0.2478], ["H", "2a", 0.2211, 0.5067, 0.7232], ["H", "2a", 0.1732, 0.7292, 0.6087], ["H", "2a", 0.1448, 0.8905, 0.4276], ["H", "2a", 0.276, 0.2511, 0.375], ["H", "2a", 0.2727, 0.8561, 0.1529], ["H", "2a", 0.2634, 0.4849, 0.2229], ["H", "2a", 0.2764, 0.257, 0.618], ["H", "2a", 0.2783, 0.2641, 0.8169], ["H", "2a", 0.4031, 0.9562, 0.6308], ["H", "2a", 0.5177, 0.0827, 0.5354], ["H", "2a", 0.5126, 0.2592, 0.2024], ["H", "2a", 0.5202, 0.1518, 0.9985], ["O", "2a", 0.4806, 0.5049, 0.6682], ["N", "2a", 0.0701, 0.5392, 0.7031], ["N", "2a", 0.2988, 0.9134, 0.4438]], "relaxed_in": "r²SCAN+rVV10", "starting_structure": "a measured one from the Crystallography Open Database"}, "values": {"band_gap_eV": 4.87, "gap_type": "direct", "valence_top_at": "zone-boundary point k = (0, 0, 0.5)", "conduction_bottom_at": "zone-boundary point k = (0, 0, 0.5)", "least_direct_gap_eV": 4.87, "band_gap_with_spin_orbit_eV": 4.87}, "ground_state": {"method": "r²SCAN+rVV10", "program": "dft", "energy_above_hull_meV_per_atom": 133, "band_gap_eV": 3.84, "magnetic_order": "none"}, "notes_on_the_results": {"notes": ["Spin–orbit coupling doesn't change the gap in r²SCAN on this structure, and so is taken not to change HSE06's.", "The remaining notes are on the crystal's structure and ground state.", "Its volume ends 8% smaller than in the measured structure from which it began. The calculation leaves out thermal and zero-point expansion."]}, "run_times": {"this_property": ["HSE06 single point with band energies (68 atoms, 12 k-points, bands at 6 k-points): 33 s on 16 vCPUs (AMD EPYC).", "r²SCAN single point, 2 runs (68 atoms): 8 s (24 k-points) and 36 s (72 k-points) on 16 vCPUs.", "r²SCAN single point with band energies, 2 runs (68 atoms, 24 k-points): 20 s (bands at 32 k-points) and 31 s (bands at 68 k-points) on 16 vCPUs (AMD EPYC).", "r²SCAN+SOC single point with band energies (68 atoms, 24 k-points, with a search for the band edges over many further k-points): 3.3 min on 16 vCPUs (Intel Xeon).", "Together these used 87 vCPU-minutes.", "Of these, the runs added for a study of the band edges with spin–orbit coupling (methods run: r²SCAN, r²SCAN+SOC) used 78 vCPU-minutes.", "A calculation may also rest on runs that weren't added for it."]}}